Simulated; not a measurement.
{"formula": "Cu2Cr3HfS8", "space_group": "Pmna", "property": "lattice thermal conductivity", "of": {"temperature_K": 600}, "method": {"name": "the phonons' Boltzmann equation with three-phonon, four-phonon and isotope scattering but none by electrons or spins, and wave-like tunnelling between branches, on forces from r²SCAN", "program": "The DFT code, phono3py 4.13 and FourPhonon 1.3, with our own scripts for the force constants", "known_error": "In our test on six metals, against the lattice's part in published calculations that have the electrons' scattering, three came within 15% and three were about 2 to 4 times too high, and four carbides and nitrides that we checked for their high values were 4 to 9 times too high."}, "notes": ["The crystal is taken as perfectly ordered, and any mixing of its elements on one kind of site, as in a solid solution, would usually lower the conductivity, and greatly if their masses differ widely.", "The conductivity is a mean over directions, for the perfect lattice as it is at 0 K, whether or not that survives to this temperature.", "The force constants were fitted to the forces in 50 randomly displaced supercells, without the long-range forces of Born charges, which need a gap.", "The forces are those of the ferromagnetic state that was calculated, at 0 K. Heat that the spins carry is left out, and so is their scattering of phonons. That scattering would lower the lattice's part, above all where the spins are disordered.", "In r²SCAN the crystal has no gap, or one of under 0.1 eV. Heat that electrons carry, which is most of a good metal's, is left out, and so is their scattering of phonons. In our test, InAs, InSb and black phosphorus, whose calculated gaps are under 0.1 eV, came within 13% of their measured conductivities. Cu, TiC and θ-TaN came within 15% of the lattice's part in published calculations that have that scattering, but W was 4 times as high. Al was about 2 to 3.5 times as high as published even without it. TiN, HfN, TaC and NbC, which were checked for their high values, were 4 to 9 times as high as published lattice parts.", "The strongest bonds set the cubic forces' share, which says little of a loosely held atom.", "The carriers' medians are weighted by the heat that each mode carries, and that of the free path needn't be the product of the other two. These medians follow whichever modes still carry the heat, so more scattering can raise them.", "Branches are counted from the lowest at each wavevector.", "The phonons' mesh has 245 wavevectors, and a listed mode's share of the heat is that of all its equivalent wavevectors together. The modes nearest Γ also stand for the longer waves that the mesh misses, so their shares, and those of the lowest frequencies, depend on the mesh.", "Tunnelling between branches is in the conductivity, and is left out of the shares of the heat and of the medians.", "An element's sites are numbered in the order in which the structure lists them.", "The heat capacity and the diffusivity too are the vibrations' alone.", "The supercells' electrons are smeared by 0.2 eV, which weakens any anomaly that comes from the Fermi surface.", "Wavevectors q are in the reciprocal axes of the conventional cell.", "The values leave out spin–orbit coupling.", "The remaining notes are on the crystal's structure and ground state.", "Without a U, r²SCAN can turn an insulating sulfide or selenide with moments into a metal, as r²SCAN did GaV₄S₈ in our tests, though most such metals had no gap in HSE06 either.", "r²SCAN can give a metal moments that are too large, or that the real one lacks, and can choose the wrong order."], "caution": "Some of these results are doubtful; see the notes after them.", "structure": {"cell": {"a": 7.101, "b": 7.036, "c": 9.983}, "sites": [["Cu", "4h", 0, 0.2369, 0.3737], ["Cr", "2a", 0, 0, 0], ["Cr", "4g", 0.25, 0.748, 0.25], ["Hf", "2d", 0, 0.5, 0], ["S", "4h", 0, 0.0215, 0.7603], ["S", "4h", 0, 0.488, 0.747], ["S", "8i", 0.2429, 0.2387, 0.9916]], "relaxed_in": "r²SCAN", "starting_structure": "a guess, made by putting other elements into another crystal's structure, and relaxing or resizing it with learned potentials"}, "values": {"conductivity_W_per_m_K": 3.7, "conductivity_by_axis_W_per_m_K": {"a": 3.9, "b": 3.3, "c": 3.8}, "isotopically_pure_conductivity_W_per_m_K": 3.7, "conductivity_in_100_nm_grains_W_per_m_K": 1.9, "conductivity_by_axis_within_one_100_nm_grain_W_per_m_K": {"a": 2.1, "b": 1.7, "c": 1.9}, "frequency_below_which_heat_is_carried_in_100_nm_grains_cm-1": {"50%": 47, "90%": 143}, "percent_of_heat_by_the_lowest_three_branches_in_100_nm_grains": 72, "lattice_thermal_diffusivity_mm2_per_s": 1.6, "isochoric_heat_capacity_MJ_per_m3_K": 2.26, "heat_carriers": {"median_free_path_nm": 120, "median_speed_km_per_s": 2.6, "median_lifetime_ps": 34, "percent_of_heat_capacity_that_carries_half_the_heat": 0.25}, "frequency_below_which_heat_is_carried_cm-1": {"50%": 37, "90%": 95}, "percent_of_heat_by_frequency_cm-1": {"0 to 40": 58, "40 to 60": 27, "60 to 80": 3, "80 to 100": 2, "100 to 120": 3, "120 to 140": 1, "140 to 160": 2, "over 160": 3}, "percent_of_heat_by_branch": {"1": 30, "2": 36, "3": 20, "4": 2, "5": 1, "6": 0, "7 to 84": 11}, "modes_that_carry_the_most_heat": [{"branch": 2, "at": "q = (1/7, 1/7, 1/5)", "equivalent_wavevectors": 8, "frequency_cm-1": 34, "speed_km_per_s": 2.8, "lifetime_ps": 51, "percent_of_heat": 4.3}, {"branch": 2, "at": "q = (0, 0, 1/5)", "equivalent_wavevectors": 2, "frequency_cm-1": 20, "speed_km_per_s": 2.9, "lifetime_ps": 140, "percent_of_heat": 4.3}, {"branch": 1, "at": "q = (0, 0, 1/5)", "equivalent_wavevectors": 2, "frequency_cm-1": 20, "speed_km_per_s": 2.9, "lifetime_ps": 140, "percent_of_heat": 4.1}, {"branch": 2, "at": "q = (1/7, 0, 0)", "equivalent_wavevectors": 2, "frequency_cm-1": 20, "speed_km_per_s": 3.0, "lifetime_ps": 130, "percent_of_heat": 4.1}, {"branch": 3, "at": "q = (0, 1/7, 0)", "equivalent_wavevectors": 2, "frequency_cm-1": 37, "speed_km_per_s": 5.2, "lifetime_ps": 37, "percent_of_heat": 3.7}, {"branch": 2, "at": "q = (1/7, 1/7, 0)", "equivalent_wavevectors": 4, "frequency_cm-1": 28, "speed_km_per_s": 2.8, "lifetime_ps": 72, "percent_of_heat": 3.5}, {"branch": 3, "at": "q = (1/7, 0, 0)", "equivalent_wavevectors": 2, "frequency_cm-1": 37, "speed_km_per_s": 5.2, "lifetime_ps": 34, "percent_of_heat": 3.4}, {"branch": 3, "at": "q = (0, 0, 1/5)", "equivalent_wavevectors": 2, "frequency_cm-1": 35, "speed_km_per_s": 5.0, "lifetime_ps": 36, "percent_of_heat": 3.3}], "heat_capacity_weighted_anharmonic_linewidth_percent_of_frequency": 2.9, "cubic_forces_at_classical_thermal_displacements_percent_of_harmonic": 26, "four_phonon_percent_of_heat_carrying_phonons_scattering": 12, "tunnelling_percent_of_conductivity": 7}, "ground_state": {"method": "r²SCAN", "program": "dft", "energy_above_hull_meV_per_atom": 0, "magnetic_order": "ferromagnetic"}, "notes_on_the_results": {"notes": ["Its phonons live so long that scattering by electrons, which is left out, may well dominate. So the conductivity may be several times too high, and fall too fast with temperature.", "The conductivity would be 13% higher without four-phonon scattering, and unchanged in the relaxation-time approximation.", "Our own correction for the longest sound waves, which phono3py's mesh samples poorly, gives 21% of the conductivity.", "The grains' walls are taken to scatter every phonon. The conductivity in grains includes 0.25 W/(m K) of tunnelling, which was calculated again with the walls' scattering added to the modes' widths. The values by axis within one grain include tunnelling.", "Tunnelling isn't calculated again for the mean values without four-phonon scattering and with one isotope of each element, but is held at 0.25 W/(m K).", "By the fitted force constants, the lowest optical mode at Γ is 65 cm⁻¹, moving the atoms mostly along a, with 68% of its kinetic energy on Hf, 18% on Cu and 13% on S (13% on S3); and the lowest mode of the waves that double the cell, at q = (0, 0, 1/2), is 46 cm⁻¹, moving the atoms mostly along b, with 37% of its kinetic energy on Hf, 29% on S (17% on S3), 18% on Cr (11% on Cr2) and 16% on Cu. A mode can be low because its atoms are heavy, so these shares needn't show which atom is held most loosely.", "A separate calculation of its harmonic spectrum, by frozen waves, found no imaginary mode at its own wavevectors.", "The remaining notes are on the crystal's structure and ground state.", "The ground state's Fermi level lies about 0.4 eV below a gap of about 0.3 eV, with 2 holes between them for every 28 atoms."]}, "run_times": {"this_property": ["Drawing of randomly displaced supercells: 2 s on 4 vCPUs (AMD EPYC).", "r²SCAN single point, 54 runs (spin-polarised): from 75 s (84 atoms, 12 k-points) to 7.6 min (140 atoms, 20 k-points) on 16 vCPUs (AMD EPYC), summing to 3.2 h.", "phono3py and FourPhonon, phonon Boltzmann transport with three-phonon scattering and randomly sampled four-phonon processes, after a fit of force constants to given forces (28 atoms, 245 three-phonon q-points): 5.2 min on 16 vCPUs (Intel Xeon).", "Together these used 52 vCPU-hours."]}}